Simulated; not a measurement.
{"formula": "NiPS4", "space_group": "P-1", "property": "band gap and magnetic moments under pressure", "method": {"name": "r²SCAN+rVV10, from cells of slightly less and more volume with the shape and atoms relaxed, at 0 K", "program": "dft", "known_error": "In our tests of r²SCAN on nine mostly stiff crystals without moments, the gap's dE/d ln V was on average 1.0 eV from the measured one and its dE/dP 7 meV per GPa, though a soft crystal's error per GPa can be many times that, and those tests say nothing of a magnet's slopes."}, "notes": ["Its molecules, chains or layers are only weakly bound to one another, so the modulus, and any slope per GPa, is rough.", "The remaining notes are on the crystal's structure and ground state.", "r²SCAN's large moments can open a gap in a chalcogenide or pnictide of Fe, Co or Ni that is really a metal, as FeSe is, though a real gap may also be over twice as wide.", "r²SCAN+rVV10 can choose the wrong magnetic order, or give one to a crystal that really has none."], "caution": "Some of these results are doubtful; see the notes after them.", "values": {"gap_slope_with_pressure_meV_per_GPa": -107, "gap_slope_with_log_volume_eV": 1.08, "least_direct_gap_slope_with_log_volume_eV": 0.78, "log_moment_slope_with_log_volume": 0.37, "hydrostatic_bulk_modulus_GPa": 10.1}, "structure": {"cell": {"a": 5.704, "b": 6.808, "c": 7.842, "alpha": 77.55, "beta": 84.3, "gamma": 77.12}, "sites": [["Ni", "1a", 0, 0, 0], ["Ni", "1h", 0.5, 0.5, 0.5], ["P", "2i", 0.2427, 0.7603, 0.7414], ["S", "2i", 0.0698, 0.2481, 0.1064], ["S", "2i", 0.2142, 0.782, 0.482], ["S", "2i", 0.3251, 1.0005, 0.8202], ["S", "2i", 0.4974, 0.4905, 0.7782]], "relaxed_in": "r²SCAN+rVV10", "starting_structure": "a calculated one from the Alexandria database"}, "ground_state": {"method": "r²SCAN+rVV10", "program": "dft", "energy_above_hull_meV_per_atom": 115, "band_gap_eV": 0.34, "magnetic_order": "antiferromagnetic"}, "notes_on_the_results": {"notes": ["With 1% less and more volume (steps of 0.01 in ln V), and the shape and atoms relaxed, in the same magnetic order, the pressure changes by +0.11 and −0.09 GPa, which is a bulk modulus of 10.1 GPa. Each 1% of volume changes a by 0.55%, b by 0.21% and c by 0.23%, and the angles too.", "The r²SCAN+rVV10 gap changes by −11 meV when squeezed and by +11 meV when stretched, so dE/d ln V is 1.08 eV and dE/dP is −106.8 meV per GPa.", "The least direct gap changes by −8 meV when squeezed and by +8 meV when stretched, so its dE/d ln V is 0.78 eV and its dE/dP is −77.3 meV per GPa.", "The integral of the spin density's size, which is 0.18 μB per atom, changes by −0.37% when squeezed and by +0.36% when stretched, so d ln m/d ln V is 0.37.", "A slope of under 1 eV in the volume is within the method's error, so even its sign is unsure."]}, "run_times": {"this_property": ["r²SCAN+rVV10 relaxation in a fixed cell, 11 runs (24 atoms, 75 k-points, spin-polarised): from 31 s (1 step) to 87 s (7 steps) on 16 vCPUs (AMD EPYC), summing to 10 min.", "r²SCAN+rVV10 single point with band energies, 3 runs (24 atoms, 75 k-points, bands at 42 k-points, spin-polarised): 35 to 38 s each on 16 vCPUs (AMD EPYC), summing to 1.8 min.", "Together these used 3.3 vCPU-hours."]}}